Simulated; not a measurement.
{"formula": "Ba5Nb4O15", "space_group": "P-3m1", "property": "the gap and the moments in a hybrid functional", "method": {"name": "a hybrid functional, starting from the crystal as relaxed in r²SCAN", "program": "dft", "settings": {"hybrid": "PBE0"}, "run_in": "PBE0", "as_run": ["The DFT code calculated the crystal as relaxed in r²SCAN, with no atom moved, in PBE0, which has 25% exact exchange at every range, with the rest of exchange and correlation from PBE."], "in_general": "Bands and any moments are made self-consistent in the hybrid from the ground state's magnetic order, with atoms held and without spin–orbit coupling. The less a crystal screens, the more exact exchange it needs. In our tests against 125 nonmagnetic solids' measured gaps, HSE06 was mostly nearer where PBE0 gave under 5 eV, which averaged 0.5 too wide. PBE0 was nearer above. Beyond 6.5 eV both fell short. The DFT code gives the levels and the moments, and our own scripts find the band edges among them."}, "notes": ["The DFT code calculated the crystal as relaxed in r²SCAN, with no atom moved, in PBE0, which has 25% exact exchange at every range, with the rest of exchange and correlation from PBE."], "values": {"band_gap_by_PBE0_in_eV": 4.9}, "structure": {"cell": {"a": 5.811, "c": 11.821}, "sites": [["Ba", "1a", 0, 0, 0], ["Ba", "2d", "1/3", "2/3", 0.2083], ["Ba", "2d", "1/3", "2/3", 0.5708], ["Nb", "2c", 0, 0, 0.317], ["Nb", "2d", "1/3", "2/3", 0.8948], ["O", "3e", 0.5, 0, 0], ["O", "6i", 0.1634, 0.8366, 0.3871], ["O", "6i", 0.1696, 0.8304, 0.8082]], "relaxed_in": "r²SCAN", "starting_structure": "a measured one from the Crystallography Open Database"}, "notes_on_the_results": {"notes": ["Band gap (PBE0): 4.90 eV, indirect, from A to Γ. At their nearest, the two edges' k-points lie 0.27 Å⁻¹ apart. The least direct gap is 4.93 eV, at A. r²SCAN's own gap is 3.21 eV, and its least direct gap is 3.23 eV."]}, "run_times": {"this_calculation": ["PBE0 single point with band energies (24 atoms, 36 k-points, bands at 3 k-points): 3.2 min on 16 vCPUs (Intel Xeon)."]}}